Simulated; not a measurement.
{"series": "A free film of tetragonal (P4₂/nmc) Hf0.5Zr0.5O2 with (110) faces, 2 layers of cations thick, bare", "what_changes": "the strain", "about": "These values are gathered from the members' own records, and the series may have further members that aren't given here. A pair of members is compared in the methods that have both. The methods disagree on it if two put it in opposite orders, each by more than any stated margin, and it's otherwise too close to tell if one is within that margin. Signs are counted likewise. A percentage is null where the mean size is within the margin. Agreement between methods doesn't show that they're right.", "quantities": [{"quantity": "the film's energy over the compound's usual crystal, in meV per cation", "methods_and_checks": ["Single points, in VASP unless another code is named, on r²SCAN+rVV10 structures that the learned potential PET-MAD searched, at 0 K with static nuclei. One-shot HSE06 is HSE06's energy and levels on r²SCAN+rVV10's orbitals, without self-consistency. r²SCAN+rVV10's bare surface energies, as means over Wulff shapes, against 17 measured on oxides, nearly all by calorimetry on powders: 28% off on average (our mark is 25%), and 7 are too large in size; the changes between them are 79% off (mark 50%), and 37 of 49 go the right way. This missed our marks. The measurements disagree too: monoclinic ZrO2 has 3.45 J/m² by its heat of solution (Radha et al., 2009), and 1.93 by that of adsorbing water (Drazin and Castro, 2015). r²SCAN+rVV10's shifts of the outer atoms, against 18 from diffraction on TiO2, Al2O3, MgO and ZnO: 64% off on average (our mark is 40%), and 12 are too large in size; 16 of 18 have the right sign. This missed our marks. A search with twice the effort, from another seed, found a lower form, by over 0.02 J/m², in 0 of 40 bare films that keep their phase. The largest gain was 0.00 J/m², or 0% of their mean surface energy. The records give the forms so found, but a film with no such start may have missed as much."], "members": [{"member": "at its crystal's own lattice", "note": "It keeps its phase only while its symmetry is held. The lowest form with which it passes our marks differs from those of the like films of HfO2 and ZrO2.", "r²SCAN+rVV10": 2760.1, "r²SCAN": 2582.0, "PBEsol": 2475.1, "LDA": 2707.4, "one-shot HSE06": 2525.4, "HSE06": 2518.2}, {"member": "with its lattice free", "note": "It has left its phase, as it was cut.", "r²SCAN+rVV10": 888.0, "r²SCAN": 713.0, "PBEsol": 668.1, "LDA": 857.4, "one-shot HSE06": 592.6, "HSE06": 593.6}], "agreement": {"margin": 8.0, "all methods": {"on_each_member's_sign": {"agree": 2, "disagree": 0}, "on_each_pair's_order": {"agree": 1, "disagree": 0}}, "r²SCAN against r²SCAN+rVV10": {"on_each_member's_sign": {"agree": 2, "disagree": 0}, "on_each_pair's_order": {"agree": 1, "disagree": 0}, "mean_difference": -177.0, "mean_absolute_difference_as_percent_of_the_mean_size": 9.7, "mean_absolute_difference_in_changes_between_members_as_percent_of_their_mean_size": 0.2}, "PBEsol against r²SCAN+rVV10": {"on_each_member's_sign": {"agree": 2, "disagree": 0}, "on_each_pair's_order": {"agree": 1, "disagree": 0}, "mean_difference": -252.0, "mean_absolute_difference_as_percent_of_the_mean_size": 13.8, "mean_absolute_difference_in_changes_between_members_as_percent_of_their_mean_size": 3.5}, "LDA against r²SCAN+rVV10": {"on_each_member's_sign": {"agree": 2, "disagree": 0}, "on_each_pair's_order": {"agree": 1, "disagree": 0}, "mean_difference": -41.6, "mean_absolute_difference_as_percent_of_the_mean_size": 2.3, "mean_absolute_difference_in_changes_between_members_as_percent_of_their_mean_size": 1.2}, "one-shot HSE06 against r²SCAN+rVV10": {"on_each_member's_sign": {"agree": 2, "disagree": 0}, "on_each_pair's_order": {"agree": 1, "disagree": 0}, "mean_difference": -265.0, "mean_absolute_difference_as_percent_of_the_mean_size": 14.5, "mean_absolute_difference_in_changes_between_members_as_percent_of_their_mean_size": 3.2}, "HSE06 against r²SCAN+rVV10": {"on_each_member's_sign": {"agree": 2, "disagree": 0}, "on_each_pair's_order": {"agree": 1, "disagree": 0}, "mean_difference": -268.0, "mean_absolute_difference_as_percent_of_the_mean_size": 14.7, "mean_absolute_difference_in_changes_between_members_as_percent_of_their_mean_size": 2.8}}}, {"quantity": "the film's gap, in eV", "methods_and_checks": ["Single points, in VASP unless another code is named, on r²SCAN+rVV10 structures that the learned potential PET-MAD searched, at 0 K with static nuclei. One-shot HSE06 is HSE06's energy and levels on r²SCAN+rVV10's orbitals, without self-consistency. The crystals' ionisation energies in HSE06, one-shot or self-consistent, against 9 from photoemission on oxides and GaN: 7% off on average (our mark is 10%), and 3 are too large in size; the changes between them are 71% off (mark 50%), and 24 of 27 go the right way. This missed our marks. A search with twice the effort, from another seed, found a lower form, by over 0.02 J/m², in 0 of 40 bare films that keep their phase. The largest gain was 0.00 J/m², or 0% of their mean surface energy. The records give the forms so found, but a film with no such start may have missed as much. One-shot gaps are wider than self-consistent ones by 10% in TiO2, 32% in CeO2, and within 5% of them in our other compounds that had both."], "members": [{"member": "at its crystal's own lattice", "note": "It keeps its phase only while its symmetry is held. The lowest form with which it passes our marks differs from those of the like films of HfO2 and ZrO2.", "r²SCAN+rVV10": 1.51, "one-shot HSE06": 2.65, "HSE06": 2.52}, {"member": "with its lattice free", "note": "It has left its phase, as it was cut.", "r²SCAN+rVV10": 5.31, "one-shot HSE06": 6.58, "HSE06": 6.47}], "agreement": {"margin": 0.05, "all methods": {"on_each_member's_sign": {"agree": 2, "disagree": 0}, "on_each_pair's_order": {"agree": 1, "disagree": 0}}, "one-shot HSE06 against r²SCAN+rVV10": {"on_each_member's_sign": {"agree": 2, "disagree": 0}, "on_each_pair's_order": {"agree": 1, "disagree": 0}, "mean_difference": 1.21, "mean_absolute_difference_as_percent_of_the_mean_size": 35.3, "mean_absolute_difference_in_changes_between_members_as_percent_of_their_mean_size": 3.4}, "HSE06 against r²SCAN+rVV10": {"on_each_member's_sign": {"agree": 2, "disagree": 0}, "on_each_pair's_order": {"agree": 1, "disagree": 0}, "mean_difference": 1.08, "mean_absolute_difference_as_percent_of_the_mean_size": 31.8, "mean_absolute_difference_in_changes_between_members_as_percent_of_their_mean_size": 3.9}}}]}